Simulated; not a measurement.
{"series": "Ir(CH2CHCHCH2)(Cp)* → Ir(CH2CHCCH2)(Cp)* + H* (Cp is cyclopentadienyl, C5H5) on Ir(211)", "what_changes": "the layer that covers the face", "about": "These values are gathered from the members' own records, and the series may have further members that aren't given here. A pair of members is compared in the methods that have both. The methods disagree on it if two put it in opposite orders, each by more than any stated margin, and it's otherwise too close to tell if one is within that margin. Signs are counted likewise. A percentage is null where the mean size is within the margin. Agreement between methods doesn't show that they're right.", "quantities": [{"quantity": "the top above the free molecule, in eV", "methods_and_checks": ["Plane-wave PAW DFT. rev-vdW-DF2 made the structures and vibrations, from starts that learned potentials proposed, and r²SCAN+rVV10, optB88-vdW and RPBE are single points on those structures. optB88-vdW is close kin to rev-vdW-DF2, so their agreement shows little. RPBE has no dispersion, so it binds large fragments too weakly, to the slab and to each other. A star marks what is adsorbed. Energies are electronic, with no zero-point energy unless they say so. PET-MAD ran with D3 dispersion. A covered cell keeps its whole layer, and no barrier to getting through that is counted. Against 15 barriers of small molecules on Ru, Rh, Ir and NiAl, derived from measurements (three are those of functionals that match molecular beams, one of them RPBE), the mean absolute error was 0.41 eV (46% of the mean size) in rev-vdW-DF2, 0.50 (55%) in r²SCAN+rVV10, 0.35 (39%) in optB88-vdW and 0.16 (18%) in RPBE. On average rev-vdW-DF2 put the 7 from the gas 0.56 eV (77%) too low, the 5 splittings on the surface 0.29 eV (31%) too low and the 3 recombinations 0.28 eV (22%) too high. In rev-vdW-DF2, 29 differences between them of over 0.2 eV (0.87 on average) were 58% off, and 86% had the right sign. So rev-vdW-DF2 missed our pass mark (0.2 eV and 25%, with differences under 50% off and 85% right in sign). RPBE met it. Trends between faces are barely tested. No measured case had a halogen, a precursor or a large ligand, or was on Mo or a silicide. That check is of clean faces. Among spectators only two values were checked, water's binding among O on Ru and CO's barrier to burning among O on Rh (with 0.44 of a layer, against the measured 0.5), and the mean absolute error was 0.18 eV (20% of the mean size) in rev-vdW-DF2, 0.33 (37%) in r²SCAN+rVV10, 0.18 (21%) in optB88-vdW and 0.27 (30%) in RPBE. These are too few for a pass."], "members": [{"member": "none", "rev-vdW-DF2": -4.18, "r²SCAN+rVV10": -4.78, "optB88-vdW": -4.05, "RPBE": -1.56}, {"member": "(Cp)*, 3 in the cell, or 1.6 a nm² (Cp is cyclopentadienyl, C5H5)", "note": "Its own record lists doubts.", "rev-vdW-DF2": -2.92, "r²SCAN+rVV10": -3.4, "optB88-vdW": -2.94, "RPBE": -0.81}, {"member": "H*, 10 in the cell, or 5.5 a nm²", "note": "Its own record lists doubts.", "rev-vdW-DF2": -2.48, "r²SCAN+rVV10": -3.03, "optB88-vdW": -2.38, "RPBE": -0.42}, {"member": "CO*, 14 in the cell, or 7.7 a nm²", "note": "Its own record lists doubts.", "rev-vdW-DF2": -1.97, "r²SCAN+rVV10": -2.53, "optB88-vdW": -1.96, "RPBE": 1.4}, {"member": "NH*, 14 in the cell, or 7.7 a nm²", "note": "Its own record lists doubts.", "rev-vdW-DF2": -0.92, "r²SCAN+rVV10": -1.45, "optB88-vdW": -0.82, "RPBE": 1.81}, {"member": "O*, 14 in the cell, or 7.7 a nm²", "note": "Its own record lists doubts.", "rev-vdW-DF2": -0.95, "r²SCAN+rVV10": -1.6, "optB88-vdW": -0.89, "RPBE": 1.95}], "agreement": {"margin": 0.05, "all methods but RPBE": {"on_each_member's_sign": {"agree": 6, "disagree": 0}, "on_each_pair's_order": {"agree": 14, "disagree": 0, "too_close_to_tell": 1}}, "all methods": {"on_each_member's_sign": {"agree": 3, "disagree": 3}, "on_each_pair's_order": {"agree": 14, "disagree": 1}}, "r²SCAN+rVV10 against rev-vdW-DF2": {"on_each_member's_sign": {"agree": 6, "disagree": 0}, "on_each_pair's_order": {"agree": 14, "disagree": 0, "too_close_to_tell": 1}, "mean_difference": -0.562, "mean_absolute_difference_as_percent_of_the_mean_size": 25.1, "mean_absolute_difference_in_changes_between_members_as_percent_of_their_mean_size": 4.7}, "optB88-vdW against rev-vdW-DF2": {"on_each_member's_sign": {"agree": 6, "disagree": 0}, "on_each_pair's_order": {"agree": 14, "disagree": 0, "too_close_to_tell": 1}, "mean_difference": 0.0633, "mean_absolute_difference_as_percent_of_the_mean_size": 3.1, "mean_absolute_difference_in_changes_between_members_as_percent_of_their_mean_size": 4.7}, "RPBE against rev-vdW-DF2": {"on_each_member's_sign": {"agree": 3, "disagree": 3}, "on_each_pair's_order": {"agree": 14, "disagree": 0, "too_close_to_tell": 1}, "mean_difference": 2.63, "mean_absolute_difference_as_percent_of_the_mean_size": 117.7, "mean_absolute_difference_in_changes_between_members_as_percent_of_their_mean_size": 39.7}}}]}